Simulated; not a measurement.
{"what": "The least recoil energy that knocks HfCl off a surface, as in sputtering and in the ion step of plasma atomic layer etching", "surface": "bare monoclinic HfO₂(-111), then modified (added HCl: 1 in the cell, or 0.8 per nm²)", "kick": "It's given to the group HfCl, led by its Hf, with ligands that it shared with its neighbours, along the outward normal. All its atoms get the same velocity, whereas a real collision usually hits one. Of a recoil of the Hf alone, only 83% would be the motion of the group as a whole, so its threshold could be quite different.", "series": "Other records change the material, its ending, the modifier, its coverage, the kicked atoms or the angle.", "method": "Born–Oppenheimer molecular dynamics in plane-wave PAW DFT, with r²SCAN in VASP, a cutoff of 400 eV and no dipole correction. It has Γ alone, Gaussian smearing of 0.08 eV, whose free energy it follows, and the PAW files Cl, H, Hf_pv and O.", "search": "The kicked atoms are given one common velocity, and the rest start still, at 0 K. Velocity Verlet moves them on VASP's forces, with no thermostat and a time step that keeps each move under about 0.1 Å. As bonds stretch, the electrons are solved again from spin-polarised starts, and a lower state is taken. A trial near the threshold then goes back to about where that state became the lower. The energy that it still gains is added to the outward motion of the kicked atoms and their ligands. A trial ends once the leading atom has turned back, or has come clear, with whatever it carries, by 2.5 Å more than the covalent radii's sum and at least 4 Å, or by 0.8 Å less once it's over the whole slab and pulled by under 0.2 eV/Å. One that does neither in 1.6 ps or 700 steps, or that nears the slab's next image, counts as not leaving. One that is clear counts as leaving if it has energy to spare. That is its kinetic energy along the normal, less the binding that remains and the numerical drift of the total energy, of which a hot molecule, or one with atoms that weren't kicked, is charged only its rise's share. The binding comes from the slab and the fragment calculated apart, each neutral and as it stands. Kicks are tried until one that takes it off and one that doesn't lie within 6%. That assumes that a stronger kick never does less, which can fail where the atom runs into others or can take them with it. Where that seemed likely, a weaker kick was tried too.", "limits": "This is one site and one direction, and counts only the first flight. What leaves is taken to be neutral, and the electrons stay in their lowest state that was found. Their total spin is free to change, which a real flight may be too quick for, and would then cost more. There are no vibrations, which would spread the threshold, and no spin–orbit coupling, which would lower it for a heavy open-shell atom. It isn't the ion energy at which sputtering begins, since an ion passes on only part of its energy, and that has to be turned outwards.", "check_against_measurements": "Three thresholds in r²SCAN were checked against electron-beam damage. A threshold's largest part is the energy to free an atom, which was checked by 24 elements' cohesive energies, without zero-point or spin–orbit terms. In r²SCAN those are a mean of 0.36 eV (6%) off, and the differences between elements 0.51 eV (25%), of which 94% have the right sign. The three thresholds meet the marks that were set beforehand, and those differences miss theirs, of 20%. Neither check has a surface of this sort, so it's unchecked.", "slab": "Hf₃₆ClHO₇₂, over 131 Å². The slab was cut from the bulk crystal, with 3 trilayers, of which the lowest is held. Its back is bare and relaxed. The modified layer is the lowest, in r²SCAN+rVV10 in our DFT code, of those that learned potentials proposed after 5,032 trial structures. A plasma leaves a layer that is less ordered, and often thicker. Its lattice is r²SCAN+rVV10's, from our DFT code. Its free atoms were relaxed in r²SCAN in VASP, to a largest force of 0.03 eV/Å.", "threshold_in_r²SCAN": {"eV": 22.5, "between_eV": [21.72, 22.91], "found": "where the spare energy vanishes, by interpolation", "the_Hf_leaves_just_above_it_as": "HfClO₂", "note": "After a kick of 21.72 eV, HfClO₂ comes clear, but too slowly along the normal to get away. It then still has 1.3 eV of sideways motion, and wasn't followed further, so it might bounce off, and a kick under this threshold remove it in the end."}, "the_kicked_atoms": {"about": "In r²SCAN, before the kick. Bonds are judged by distance, up to 1.25 times the covalent radii's sum, but none is counted between a compound's cations, and only one for an H on a non-metal. Bader's charges scatter by about 0.1 e between like atoms.", "kicked_mass_Da": 213.9, "depth_of_the_Hf_under_the_highest_atom_Å": 1.82, "bonds_to_the_rest_Å": {"Hf–O": [1.96, 2.0, 2.15, 2.2, 2.26, 2.27], "Cl–Hf": [2.54, 3.39]}, "bonds_within_the_group_Å": {"Hf–Cl": [3.31]}, "in_the_way": "Going straight, a kicked Hf would pass 1.76 Å from O 105. They're 1.96 Å apart at rest, and their covalent radii sum to 2.41. That atom is carried off too.", "Bader_charges_e": {"the_kicked_Hf": 2.62, "the_whole_group": 1.89, "mean_of_the_atoms_that_hold_it": {"Hf": 2.62, "O": -1.28}}, "the_slab's_gap_on_these_k_points_eV": 4.57}, "frozen_removal_energy": {"about": "The energy to take the kicked atoms far away with every atom frozen, theirs and the slab's, as single points on the r²SCAN structure. The slab and the free atoms are each neutral, and each the lowest that a few starting spins led to. The other methods start from r²SCAN's electronic states, and only rVV10 has long-range dispersion. Nothing relaxes, so it's more than a desorption energy.", "eV": {"r²SCAN": 24.07, "r²SCAN+rVV10": 24.53, "PBEsol": 23.9, "RPBE": 21.25, "HSE06": 24.12}, "the_methods": "agree that it costs energy", "spread_eV": 3.29, "spread_%_of_r²SCAN's": 13.7, "moments_in_r²SCAN_μB": {"free HfCl": 1, "the slab that is left": 3.0}}, "trials_in_r²SCAN": [{"kick_eV": 21.72, "outcome": "HfClO₂ comes clear, but would fall back", "after_fs": 369, "steps_calculated": 246, "highest_rise_of_the_group's_centre_Å": 5.8, "kinetic_energy_along_the_normal_eV": 0.19, "binding_that_remains_eV": 1.34, "spare_eV": -1.29, "gained_by_changes_of_spin_state_eV": 0.03, "drift_of_the_total_energy_%_of_the_kick": 2.4}, {"kick_eV": 22.91, "outcome": "HfClO₂ leaves", "after_fs": 270, "steps_calculated": 180, "highest_rise_of_the_group's_centre_Å": 6.02, "kinetic_energy_along_the_normal_eV": 1.83, "binding_that_remains_eV": 0.98, "spare_eV": 0.7, "drift_of_the_total_energy_%_of_the_kick": 1.8}, {"kick_eV": 26.74, "outcome": "HfClO₂ leaves", "after_fs": 210, "steps_calculated": 140, "highest_rise_of_the_group's_centre_Å": 6.14, "kinetic_energy_along_the_normal_eV": 5.76, "binding_that_remains_eV": 2.09, "spare_eV": 3.47, "drift_of_the_total_energy_%_of_the_kick": 1.5}, {"kick_eV": 34.0, "outcome": "HfClO₂ leaves", "after_fs": 176, "steps_calculated": 118, "highest_rise_of_the_group's_centre_Å": 6.41, "kinetic_energy_along_the_normal_eV": 10.16, "binding_that_remains_eV": 1.19, "spare_eV": 8.78, "drift_of_the_total_energy_%_of_the_kick": 0.9}], "the_slowest_flight_that_left": {"about": "In r²SCAN, after the kick of 22.91 eV. The rise, the kinetic energy and the pull are along the normal, for the centre of mass of the kicked atoms with any ligands that hung on them, less any that have broken away. Their moment is that within the PAW spheres, which hold only part of it.", "columns": ["fs", "rise_Å", "kinetic_energy_eV", "the_cell's_potential_energy_eV", "pull_back_eV_per_Å", "moment_μB"], "rows": [[11.8, 0.53, 20.67, 2.03, 6.53, 0.0], [23.8, 1.02, 17.33, 4.57, 6.73, 0.0], [37.3, 1.53, 14.03, 6.7, 6.22, 0.0], [52.3, 2.03, 11.15, 8.83, 5.07, 0.0], [68.8, 2.52, 8.46, 9.99, 6.25, 0.0], [88.3, 3.01, 5.77, 11.69, 3.54, 0.0], [112.3, 3.53, 4.76, 12.37, 1.23, 0.0], [136.3, 4.02, 4.48, 14.11, 0.56, 0.0], [161.8, 4.51, 3.54, 15.11, 2.08, 0.0], [193.3, 5.02, 2.14, 16.74, 3.48, 0.0], [232.3, 5.52, 1.74, 17.17, -0.92, 0.0], [269.8, 6.02, 1.66, 15.54, 2.25, 0.0]], "hardest_pull_eV_per_Å": 6.8, "at_a_rise_of_Å": 0.78, "as_HfClO₂_comes_clear": {"angle_from_the_normal_deg": 34, "kinetic_energy_of_its_sideways_motion_eV": 0.85, "kinetic_energy_of_its_rotation_and_vibration_eV": 2.97, "kinetic_energy_of_the_slab_eV": 2.13, "largest_move_of_an_atom_of_the_slab_Å": 0.81}}, "tests_of_the_method": {"The frozen removal energy in r²SCAN on a shifted 2×2 mesh": {"eV": 24.1, "difference_eV": 0.03, "difference_%": 0.1}}, "structure": {"about": "In Å, with atoms counted from 0.", "cell": [[11.87, 0.0, 0.0], [-4.945, 11.033, 0.0], [0.0, 0.0, 23.7]], "symbols": ["O", "O", "O", "O", "O", "O", "O", "O", "O", "Hf", "Hf", "Hf", "O", "O", "O", "Hf", "Hf", "Hf", "Hf", "Hf", "Hf", "O", "O", "O", "Hf", "Hf", "Hf", "O", "O", "O", "O", "O", "O", "O", "O", "O", "O", "O", "O", "O", "O", "O", "O", "O", "O", "Hf", "Hf", "Hf", "O", "O", "O", "Hf", "Hf", "Hf", "Hf", "Hf", "Hf", "O", "O", "O", "Hf", "Hf", "Hf", "O", "O", "O", "O", "O", "O", "O", "O", "O", "O", "O", "O", "O", "O", "O", "O", "O", "O", "Hf", "Hf", "Hf", "O", "O", "O", "Hf", "Hf", "Hf", "Hf", "Hf", "Hf", "O", "O", "O", "Hf", "Hf", "Hf", "O", "O", "O", "O", "O", "O", "O", "O", "O", "Cl", "H"], "positions": [[-3.286, 10.529, 2.0], [2.319, 6.852, 2.0], [7.924, 3.174, 2.0], [4.985, 4.093, 2.448], [10.59, 0.416, 2.448], [-0.62, 7.771, 2.448], [4.385, 0.5, 2.553], [5.045, 7.855, 2.553], [-1.22, 4.177, 2.553], [-1.768, 9.662, 2.904], [3.837, 5.984, 2.904], [9.442, 2.306, 2.904], [2.559, 4.306, 2.949], [8.164, 0.628, 2.949], [-3.046, 7.983, 2.949], [3.79, 2.556, 3.16], [4.451, 9.911, 3.16], [-1.815, 6.234, 3.16], [0.645, 3.773, 3.445], [6.25, 0.095, 3.445], [6.91, 7.45, 3.445], [1.771, 1.988, 3.136], [2.431, 9.343, 3.136], [8.036, 5.665, 3.136], [0.579, 0.316, 3.425], [1.239, 7.671, 3.425], [6.844, 3.994, 3.425], [5.826, 2.098, 3.943], [6.486, 9.454, 3.943], [0.221, 5.776, 3.943], [0.09, 9.564, 4.154], [5.695, 5.886, 4.154], [-0.571, 2.208, 4.154], [-2.697, 10.416, 4.492], [2.908, 6.738, 4.492], [8.513, 3.06, 4.492], [3.742, 2.906, 5.115], [4.394, 10.255, 5.128], [-1.867, 6.568, 5.123], [1.028, 3.863, 5.489], [6.641, 0.176, 5.49], [7.298, 7.528, 5.491], [0.226, 0.27, 5.728], [0.89, 7.625, 5.72], [6.494, 3.948, 5.728], [5.502, 2.021, 6.03], [6.14, 9.39, 6.018], [-0.122, 5.699, 6.023], [4.22, 0.428, 6.17], [4.877, 7.785, 6.185], [-1.391, 4.107, 6.201], [0.375, 9.602, 6.261], [5.971, 5.921, 6.271], [-0.288, 2.251, 6.279], [-2.664, 10.906, 6.489], [2.934, 7.228, 6.479], [8.535, 3.5, 6.487], [-1.565, 9.032, 6.563], [4.048, 5.353, 6.589], [9.652, 1.671, 6.564], [2.768, 3.754, 6.715], [8.36, 0.099, 6.76], [-2.827, 7.454, 6.716], [1.762, 1.848, 7.026], [2.424, 9.2, 7.038], [8.044, 5.501, 7.041], [1.622, 5.613, 7.26], [7.232, 1.924, 7.263], [-3.985, 9.281, 7.254], [4.461, 2.837, 7.592], [5.17, 10.239, 7.624], [-1.078, 6.582, 7.615], [0.401, 10.099, 8.261], [6.06, 6.466, 8.279], [-0.233, 2.757, 8.282], [-2.37, 10.92, 8.59], [3.26, 7.247, 8.586], [8.841, 3.58, 8.62], [2.453, 3.708, 8.816], [8.015, 0.034, 8.846], [-3.174, 7.356, 8.796], [1.415, 1.79, 9.33], [2.061, 9.191, 9.334], [7.779, 5.39, 9.194], [0.257, 0.091, 9.607], [0.912, 7.492, 9.582], [6.409, 3.878, 9.289], [2.007, 5.69, 9.305], [7.642, 2.048, 9.451], [-3.585, 9.351, 9.301], [4.477, 3.231, 9.536], [5.163, 10.576, 9.578], [-1.107, 6.927, 9.575], [5.691, 1.522, 9.788], [6.391, 8.778, 9.852], [0.124, 5.174, 9.845], [-0.53, 10.869, 9.835], [5.007, 7.188, 9.774], [-1.176, 3.457, 9.898], [-1.722, 8.961, 10.183], [3.898, 5.342, 10.211], [9.668, 1.516, 10.017], [3.272, 1.687, 10.275], [3.94, 9.023, 10.268], [-2.296, 5.407, 10.23], [0.367, 2.612, 10.764], [0.982, 9.998, 10.746], [6.611, 6.219, 10.816], [7.946, 3.14, 11.722], [6.537, 5.579, 11.538]], "held_atoms": [0, 1, 2, 3, 4, 5, 6, 7, 8, 9, 10, 11, 12, 13, 14, 15, 16, 17, 18, 19, 20, 21, 22, 23, 24, 25, 26, 27, 28, 29, 30, 31, 32, 33, 34, 35], "kicked_atoms": [98, 108], "direction_of_the_kick": [0, 0, 1], "moves_of_over_0.2_Å_by_the_end_of_the_trial_at_22.91_eV": {"Hf 56": [-0.02, 0.04, 0.23], "O 63": [0.29, -0.08, -0.11], "O 64": [0.11, 0.09, 0.18], "O 73": [-0.09, -0.21, 0.1], "O 74": [0.11, -0.45, 0.0], "O 77": [-0.27, -0.01, 0.23], "O 79": [0.4, 0.3, 0.4], "Hf 81": [0.17, -0.2, -0.38], "Hf 83": [0.05, 0.1, 0.28], "O 84": [0.08, 0.05, 0.25], "O 85": [0.07, 0.05, 0.29], "O 86": [-0.07, -0.04, 0.8], "Hf 88": [-0.2, 0.14, 0.34], "Hf 90": [-0.08, 0.02, 0.2], "Hf 91": [0.23, -0.17, -0.05], "O 93": [0.0, -0.06, -0.25], "Hf 96": [0.16, -0.01, 0.16], "Hf 98": [-1.61, -1.03, 6.03], "O 101": [-1.62, 1.56, 4.58], "O 104": [-0.2, 0.42, 0.34], "O 105": [-1.84, -0.94, 4.08], "O 106": [0.25, 0.22, 0.15], "O 107": [-0.07, 0.15, 0.15], "Cl 108": [2.63, 0.28, 5.95], "H 109": [-0.11, 0.18, 0.18]}}, "run_times": ["r²SCAN relaxation in VASP (110 atoms): 582 s on 32 vCPUs (Intel Xeon).", "single point in VASP (r²SCAN), 8 runs (106 to 110 atoms): 102 to 1,823 s each on 32 vCPUs (AMD EPYC, Intel Xeon).", "single points of a free atom or molecule in VASP, in several spin states (r²SCAN), 5 runs (2 to 4 atoms): 177 to 778 s each on 16 vCPUs (AMD EPYC, Intel Xeon).", "a leg of a r²SCAN trajectory in VASP, 14 runs (110 atoms): 1,102 to 4,613 s each on 32 vCPUs (AMD EPYC, Intel Xeon).", "single points in VASP (r²SCAN, r²SCAN+rVV10, PBEsol, RPBE), 2 runs (108 to 110 atoms): 213 to 1,398 s each on 32 vCPUs (AMD EPYC, Intel Xeon).", "single points of a free atom or molecule in VASP, in several spin states (r²SCAN, r²SCAN+rVV10, PBEsol, RPBE) (2 atoms): 246 s on 16 vCPUs (AMD EPYC).", "r²SCAN single point in VASP, with Bader's charges by critic2 (110 atoms): 132 s on 32 vCPUs (Intel Xeon).", "single points in VASP (r²SCAN, HSE06), 2 runs (108 to 110 atoms): 827 to 2,045 s each on 32 vCPUs (AMD EPYC).", "single points of a free atom or molecule in VASP, in several spin states (r²SCAN, HSE06) (2 atoms): 312 s on 16 vCPUs (AMD EPYC)."]}